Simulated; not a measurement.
{"formula": "SrGa2Se4", "space_group": "Cccm", "property": "dielectric response", "method": {"name": "r²SCAN perturbation theory for the field, and r²SCAN+rVV10 finite displacements for the vibrations, at 0 K", "program": "dft", "known_error": "In our tests against measurements, in r²SCAN, electronic permittivities of main-group and closed-shell compounds were typically 4% too high (65 crystals), and static ones under 20 were 4% off (85, mostly measured at room temperature)."}, "notes": ["The indices and the reflectance, at normal incidence, hold well below the gap and above the vibrations, and the polarisability is by Clausius and Mossotti's relation. A single permittivity is a mean over directions, and the single index and the reflectance follow from the mean electronic permittivity. The principal indices are listed lowest first, and the birefringence is their spread.", "Tensors have x along a and y in the plane of a and b, and a Born tensor is that of the atom at its site's listed position, with a row for each direction of the field. An element's sites are numbered in the structure's order.", "The listed frequencies are harmonic, at Γ and transverse, with each degenerate set given once. Stability away from Γ wasn't calculated.", "The remaining notes are on the crystal's structure and ground state.", "The gap in r²SCAN+rVV10 is typically 20 to 30% too narrow, by our tests."], "caution": "The crystal's structure or ground state is in some doubt; see the notes after the results.", "values": {"static_permittivity": 9.74, "electronic_permittivity": 5.82, "ionic_permittivity": 3.93, "refractive_index": 2.41, "principal_refractive_indices": [2.302, 2.306, 2.614], "birefringence": 0.312, "reflectance_below_the_gap": 0.171, "electronic_polarisability_Å3_per_formula_unit": 27.3, "static_permittivity_tensor": [[11.6, 0, 0], [0, 9.09, 0], [0, 0, 8.49]], "electronic_permittivity_tensor": [[6.83, 0, 0], [0, 5.32, 0], [0, 0, 5.3]], "born_charges_e": [{"site": "Sr", "mean": 2.58, "tensor": [[1.95, 0, 0], [0, 2.89, 0], [0, 0, 2.92]]}, {"site": "Ga", "mean": 2.57, "tensor": [[3.61, -0.25, 0], [-0.01, 2.06, 0], [0, 0, 2.03]]}, {"site": "Se1", "mean": -1.92, "tensor": [[-2.29, -0.31, 0], [-0.3, -1.48, 0], [0, 0, -2.0]]}, {"site": "Se2", "mean": -1.93, "tensor": [[-2.29, 0.21, 0], [0.25, -2.02, 0], [0, 0, -1.49]]}], "infrared_active_frequencies_cm-1": [47, 52, 75, 94, 96, 131, 135, 145, 174, 180, 213, 215, 250, 255, 255], "permittivity_that_each_adds": [0.02, 0.04, 0.35, 0.35, 0.2, 0.06, 0.49, 0.56, 0.0, 0.04, 0.97, 0.1, 0.31, 0.2, 0.24], "other_optical_frequencies_cm-1": [50, 62, 70, 74, 87, 90, 95, 102, 113, 118, 125, 128, 138, 154, 155, 201, 201, 205, 211, 214, 217, 273, 293, 294], "highest_polar_longitudinal_frequency_cm-1": 282}, "structure": {"cell": {"a": 6.261, "b": 10.869, "c": 10.923}, "sites": [["Sr", "4a", 0, 0, 0.25], ["Ga", "8l", 0.0013, 0.2607, 0], ["Se", "8k", 0.25, 0.25, 0.1692], ["Se", "8l", 0.2349, 0.9189, 0]], "relaxed_in": "r²SCAN+rVV10", "starting_structure": "a calculated one from the Materials Project"}, "ground_state": {"method": "r²SCAN+rVV10", "program": "dft", "energy_above_hull_meV_per_atom": 5, "magnetic_order": "none"}, "notes_on_the_results": {"notes": ["Of the 3.93 that the ions add to the mean permittivity, 0.97 comes from the vibration at 213 cm⁻¹ (kinetic energy 64% Ga and 35% Se), 0.56 from that at 145 cm⁻¹ (60% Se and 39% Sr) and 0.49 from that at 135 cm⁻¹ (72% Se and 24% Sr). The lowest vibration that adds 0.1 or more is at 75 cm⁻¹ (70% Sr and 20% Se), and adds 0.35. The polar vibrations' mean frequency, weighted by what each adds and taken over inverse squares, is 134 cm⁻¹. That leaves out those under 75 cm⁻¹, which together add only 0.05.", "The lowest optical vibration's kinetic energy is 68% Se and 32% Ga, and the highest one's 68% Ga and 31% Se.", "The structure's symmetry forbids piezoelectricity.", "The remaining notes are on the crystal's structure and ground state.", "The crystal lies 5 meV per atom above another structure of this formula, one from OQMD in space group Fddd."]}, "run_times": {"this_property": ["r²SCAN+rVV10 finite-difference Γ-point phonons with their ground state (14 atoms, 48 k-points): 6.1 min on 16 vCPUs (AMD EPYC).", "r²SCAN DFPT permittivity and Born charges with their ground state (14 atoms, 48 k-points, 256-point k-mesh for the field's response in a reduced basis): 4.0 min on 16 vCPUs (AMD EPYC).", "Together these used 2.7 vCPU-hours."]}}